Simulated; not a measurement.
{"formula": "Na3AsS3", "space_group": "P2_13", "property": "electronic permittivity and Born charges", "method": {"name": "HSE06 perturbation theory, with the ions held, on the structure from r²SCAN", "program": "dft", "known_error": "In our tests of HSE06 on 19 crystals without moments, the electronic permittivity was typically 2% from the measured one, and at worst 35% too low."}, "notes": ["The indices and the reflectance, at normal incidence, hold well below the gap and above the vibrations, and the polarisability is by Clausius and Mossotti's relation.", "Tensors have x along a and y in the plane of a and b, and a Born tensor is that of the atom at its site's listed position, with a row for each direction of the field. An element's sites are numbered in the structure's order.", "The structure's stability wasn't tested in HSE06.", "The remaining notes are on the crystal's structure and ground state.", "The gap in r²SCAN is typically 20 to 30% too narrow, by our tests."], "caution": "The crystal's structure or ground state is in some doubt; see the notes after the results.", "values": {"electronic_permittivity": 4.05, "refractive_index": 2.01, "principal_refractive_indices": [2.014, 2.014, 2.014], "birefringence": 0.0, "reflectance_below_the_gap": 0.113, "electronic_polarisability_Å3_per_formula_unit": 18.7, "electronic_permittivity_tensor": [[4.05, 0, 0], [0, 4.05, 0], [0, 0, 4.05]], "born_charges_e": [{"site": "Na1", "mean": 1.39, "tensor": [[1.39, -0.07, 0.14], [0.14, 1.39, -0.07], [-0.07, 0.14, 1.39]]}, {"site": "Na2", "mean": 1.05, "tensor": [[1.05, 0.04, 0.24], [0.24, 1.05, 0.04], [0.04, 0.24, 1.05]]}, {"site": "Na3", "mean": 1.04, "tensor": [[1.04, -0.19, -0.2], [-0.2, 1.04, -0.19], [-0.19, -0.2, 1.04]]}, {"site": "As", "mean": 1.73, "tensor": [[1.73, -0.39, -0.43], [-0.43, 1.73, -0.39], [-0.39, -0.43, 1.73]]}, {"site": "S", "mean": -1.74, "tensor": [[-1.24, -0.13, -0.01], [0.1, -2.57, 0.26], [0.07, 0.59, -1.39]]}]}, "structure": {"cell": {"a": 8.533}, "sites": [["Na", "4a", 0.0814, 0.0814, 0.0814], ["Na", "4a", 0.3115, 0.3115, 0.3115], ["Na", "4a", 0.8183, 0.8183, 0.8183], ["As", "4a", 0.5278, 0.5278, 0.5278], ["S", "12b", 0.0016, 0.2245, 0.3948]], "relaxed_in": "r²SCAN", "starting_structure": "a measured one from the Crystallography Open Database"}, "ground_state": {"method": "r²SCAN", "program": "dft", "energy_above_hull_meV_per_atom": 0, "magnetic_order": "none"}, "notes_on_the_results": {"notes": ["The remaining notes are on the crystal's structure and ground state.", "Learned potentials relaxed some other structures of this formula and put them higher, and DFT didn't calculate them, so one may still be lower."]}, "run_times": {"this_property": ["HSE06 single point (28 atoms, 2×2×2 k-mesh): 19 s on 16 vCPUs (AMD EPYC).", "HSE06 DFPT permittivity and Born charges with their ground state (28 atoms, 2×2×2 k-mesh, further k-points of its own for the field's response): 56 s on 32 vCPUs (AMD EPYC).", "Together these used 35 vCPU-minutes."]}}